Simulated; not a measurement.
{"formula": "Fe3Ni4Al", "space_group": "I4/mmm", "property": "magnetocrystalline anisotropy and orbital moments", "method": {"name": "r²SCAN with spin–orbit coupling, in the projected form, by second variation, summed by tetrahedra", "program": "dft", "known_error": "On 20 ferromagnetic metals in our tests, given their measured structures and orders, it had the measured easy direction for 16 and the anisotropy constant within a factor of two for 10, but another order can reverse its sign. r²SCAN has no unique form for spins that can tilt. On 60 random magnets with small cells, in the DFT code but with smearing, older PAW data and coarser k-meshes, the spin–orbit part in its multicollinear form, which we trust less, differed from the projected form's by a median of 21%, and had the other sign for 6. In the projected form, second variation came within 10% of self-consistent runs for 56 of the 58 of those that had both."}, "notes": ["The anisotropy is for 0 K, and includes the dipolar energy. We haven't tested the orbital moments against measurements.", "An element's sites are numbered as they come in the structure.", "The remaining notes are on the crystal's structure and ground state.", "r²SCAN puts the magnetic metals Cr, Fe and Co too low in energy beside many of their compounds, so one that has been made can seem unstable, most of all where that element is among its competing phases.", "r²SCAN can give a metal moments that are too large, or that the real one lacks, and can choose the wrong order."], "structure": {"cell": {"a": 3.636, "c": 13.785}, "sites": [["Fe", "2a", 0, 0, 0], ["Fe", "4e", 0, 0, 0.2519], ["Ni", "8g", 0, 0.5, 0.1233], ["Al", "2b", 0, 0, 0.5]], "relaxed_in": "r²SCAN", "starting_structure": "a calculated one from the Alexandria database"}, "values": {"anisotropy_constant_MJ_per_m3": -0.58, "anisotropy_energy_meV_per_magnetic_atom": -0.047, "easy_plane_at_right_angles_to": "c", "direction_is_clear_of_the_k_point_error": true, "field_that_turns_it_out_of_the_plane_T": 1.0, "spin_magnetisation_T": 1.42, "orbital_moments_μB": {"spins along c": {"Fe1": 0.051, "Fe2": 0.056, "Ni": 0.042, "Al": -0.002}, "spins along a": {"Fe1": 0.057, "Fe2": 0.05, "Ni": 0.036, "Al": -0.001}}}, "ground_state": {"method": "r²SCAN", "program": "dft", "energy_above_hull_meV_per_atom": 39, "magnetic_order": "ferromagnetic"}, "notes_on_the_results": {"notes": ["Spin–orbit coupling is added to the collinear state by second variation. In r²SCAN the spin moments within atomic spheres are Fe1 2.93, Fe2 3.03, Ni 0.69, Al −0.07 μB. The magnetic atoms are taken to be those of Fe1, Fe2 and Ni.", "The spins lie in the plane at right angles to c. Along c they cost 0.047 meV per magnetic atom more, so K = −0.58 MJ/m³, to within about 0.01 from the k-points and how they are summed.", "In meV per magnetic atom, the energy along a less that along c is made of −0.0366 from spin–orbit coupling in second variation with smearing, +0.0002 from removing the smearing and −0.0111 from the dipolar fields between the atoms (without a sample's shape). Half the change in each element's spin–orbit energy is Fe +0.0039, Ni −0.0413, Al +0.0001. That splits what two elements cause together equally between them, and would add up to the first part if second order were exact.", "Orbital moments are means over a site's atoms, projected on orthogonalised (Löwdin) atomic orbitals, in second variation, and positive where parallel to the atom's spin.", "As a magnet it has no easy axis, and so no magnetic hardness.", "The dipolar part is summed over the spin density of the run without spin–orbit coupling. It leaves out each atom's field on itself, taking an atom to be all the points that lie nearest to it. With touching spheres as the atoms, it would be −0.0108 meV per magnetic atom, in place of −0.0111.", "In its projected form, r²SCAN sees the spin density only along the direction that is being tested, so a tilt of the spins away from that direction has no exchange field.", "The finest k-mesh has 4,096 points. The directions' energies are summed on it by tetrahedra, which have no smearing but converge more slowly with the k-mesh. The density, the spin and orbital moments and the elements' shares have a Gaussian smearing of 0.1 eV. The PAW data and the cutoff, of 561 eV, are the defaults of the DFT code."]}, "run_times": {"this_property": ["r²SCAN single point (8 atoms, 512 k-points, spin-polarised): 30 s on 4 vCPUs (Intel Xeon).", "NumPy and SciPy, dipolar sum over the spin density: 5 s on 4 vCPUs (Intel Xeon).", "r²SCAN single point with force-theorem magnetic anisotropy, continued from the converged state, 2 runs (8 atoms, 512 k-points, spin-polarised): 1.7 min and 5.7 min (4,096-point k-mesh for the non-self-consistent bands) on 4 vCPUs (Intel Xeon).", "Together these used 32 vCPU-minutes."]}}